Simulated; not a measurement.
{"formula": "YCoB4", "space_group": "I4/mmm", "property": "relaxed structure and formation energy", "method": {"name": "r²SCAN", "program": "dft", "known_error": "On alloys and other crystals with few anions or none in our tests, it missed measured formation enthalpies by 0.05 eV per atom and volumes by 1.5% on average. Its competing phases and elements may have used any of our builds. Put on one zero, their energies agreed within 0.13 meV per atom in nine of ten, but about one magnetic run in fifty ended in another state."}, "notes": ["A learned potential took the relaxation's first steps, and DFT finished it. No distortion of lower symmetry was looked for, except any that an order of spins or orbitals brings, so the crystal may be unstable against one.", "The hull is built from a list of measured and predicted phases of these elements, in the same method. Most of those were relaxed by a learned potential and then loosely by DFT, which in a few left the potential's cell as it was.", "In our tests the cohesive energies of 22 transition metals missed by 0.4 eV per atom on average, and a compound carries its elements' errors in proportion.", "The states at the Fermi level are averaged over about 0.1 eV.", "A label such as Y1 counts that element's sites, in the structure's order.", "The formation energy is relative to hcp Y (ferromagnetic in r²SCAN, unlike the real metal; the moments lower that metal by about 40 meV per Y atom), ferromagnetic fcc Co (lower in r²SCAN than its usual form) and α-rhombohedral B.", "r²SCAN puts the magnetic metals Cr, Fe and Co too low in energy beside many of their compounds, so one that has been made can seem unstable, most of all where that element is among its competing phases. In our tests, the formation energies of CoSb, Co₂P, Zr₂Co, HfCo₂, FeGe, FeSi and Cr₃Si lay about 0.1 to 0.2 eV per atom above measured ones, but those of Pt's alloys with Cr or Fe (CrPt₃, FePt, FePt₃ and Fe₃Pt) lay about as far below.", "This is the lowest state found from 12 collinear starts."], "values": {"formation_energy_eV_per_atom": -0.592, "energy_above_hull_meV_per_atom": 0, "cohesive_energy_eV_per_atom": 6.19, "band_gap_eV": 0.0, "states_at_fermi_level_per_eV_per_atom": 0.22, "unenhanced_sommerfeld_coefficient_mJ_per_K2_per_mol_of_atoms": 0.52, "density_g_per_cm3": 5.32, "volume_Å3_per_atom": 9.93, "magnetic_order": "none", "dimensions_of_bonding": 3, "is_polar": false, "nearest_neighbours_Å": {"B–B": 1.69, "Co–B": 2.07, "Y–B": 2.72}, "neighbours": {"Y1": "16 B (8 at 2.80 and 8 at 2.82 Å) and 4 Co at 2.95 Å", "Y2": "16 B (4 at 2.72, 8 at 2.85 and 4 at 2.91 Å), 4 Co at 2.99 Å and 1 Y at 3.50 Å", "Co": "6 B (2 at 2.07 and 4 at 2.14 Å), 2 Co at 2.41 Å and 4 Y (2 at 2.95 and 2 at 2.99 Å)", "B1": "4 B (1 at 1.69, 2 at 1.74 and 1 at 1.75 Å), 1 Co at 2.07 Å and 4 Y (2 at 2.82 and 2 at 2.85 Å)", "B2": "3 B (1 at 1.73 and 2 at 1.74 Å), 2 Co at 2.14 Å and 4 Y (1 at 2.72, 2 at 2.80 and 1 at 2.91 Å)"}, "lowest_mixture_of_other_formulas": [{"formula": "Y4CoB14", "space_group": "P4/mnc", "share_of_atoms": 0.731, "formation_energy_eV_per_atom": -0.667, "structure_is_by_analogy": true}, {"formula": "CoB", "space_group": "Pnma", "share_of_atoms": 0.154, "formation_energy_eV_per_atom": -0.287, "structure_is_from": "the Materials Project"}, {"formula": "YCo4B4", "space_group": "P4_2/n", "share_of_atoms": 0.115, "formation_energy_eV_per_atom": -0.441, "structure_is_by_analogy": true}], "energy_above_that_mixture_meV_per_atom": -10}, "structure": {"cell": {"a": 7.52, "c": 8.431}, "sites": [["Y", "4d", 0, 0.5, 0.25], ["Y", "4e", 0, 0, 0.2921], ["Co", "8i", 0.2261, 0, 0], ["B", "16l", 0.223, 0.3879, 0], ["B", "16m", 0.2298, 0.2298, 0.1505]], "relaxed_in": "r²SCAN", "before_relaxation": {"source": "a guess, made by putting other elements into another crystal's structure, and relaxing or resizing it with learned potentials", "space_group": "I4/mmm", "cell": {"a": 7.525, "c": 8.455}, "sites": [["Y", "4d", 0, 0.5, 0.25], ["Y", "4e", 0, 0, 0.2896], ["Co", "8i", 0.2262, 0, 0], ["B", "16l", 0.2239, 0.3887, 0], ["B", "16m", 0.2305, 0.2305, 0.1509]]}}, "notes_on_the_results": {"notes": ["Another structure of this formula, one from the Materials Project in space group Pbam, lies 4 meV per atom below the crystal, which counts as a tie, and its volume is about 4% smaller.", "The relaxed crystal is itself among the listed phases, one built by analogy with a form of YNiB₄."]}, "run_times": {"relaxation_and_ground_state": ["The learned potential PET-OMat, first guess at the structure, which DFT may not use (24 atoms): 10 s on 4 vCPUs (AMD EPYC).", "r²SCAN single point, 2 runs (24 atoms): 10 s (192 k-points, light settings) and 34 s (45 k-points, spin-polarised) on 4 vCPUs (Intel Xeon).", "r²SCAN single point, 15 runs: from 10 s (24 atoms, 192 k-points, spin-polarised, light settings) to 2.7 min (48 atoms, 192 k-points, spin-polarised) on 16 vCPUs, summing to 11 min.", "r²SCAN relaxation, 2 runs (24 atoms, 192 k-points, spin-polarised, 6 steps): 36 to 38 s each on 16 vCPUs (Intel Xeon).", "r²SCAN single point with band energies (24 atoms, 192 k-points, bands at 106 k-points): 32 s on 16 vCPUs (Intel Xeon).", "Together these used 3.3 vCPU-hours."]}}